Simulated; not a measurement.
{"formula": "BaErAgSe3", "space_group": "Cmcm", "property": "infrared spectrum", "method": {"name": "r²SCAN+rVV10, from the harmonic vibrations at Γ and the Born charges, with the response to a field in r²SCAN", "program": "our DFT code", "known_error": "In our tests of r²SCAN on 200 measured infrared and Raman lines of 41 crystals, half of the frequencies were within 1.6% and nine in ten within 7%, soft ones worst, but no intensity was compared with a measurement; none of those tests used our PAW files with 4f in the core."}, "notes": ["By symmetry, the optical modes are 5Ag + 4B1g + B2g + 5B3g, seen in Raman spectra alone; 6B1u + 6B2u + 4B3u, seen in infrared spectra alone; and 2Au, seen in neither.", "Only a few kinds of bond are examined in naming a mode's motion, so it may also stretch others.", "The lines are at their harmonic, transverse frequencies. Stability away from Γ wasn't calculated. Intensities are areas, averaged over directions and for a mole of the formula as it's written. A relative one has the largest as 100, and is null where symmetry forbids the line. Brackets give the direction of the field that is absorbed. Only the main shares of the kinetic energy are given.", "The remaining notes are on the crystal's structure and ground state.", "Er is calculated as trivalent, with its 4f electrons held in the core, so their moment and levels are left out. Its PAW file is pslibrary's, regenerated with an added f projector that was set by agreement with VASP.", "r²SCAN+rVV10 puts Cu's and Ag's filled d levels too high, so such a compound's gap is typically 0.6 to 1.1 eV too narrow, and can close."], "structure": {"cell": {"a": 4.225, "b": 14.076, "c": 10.598}, "sites": [["Ag", "4c", 0, 0.4678, 0.25], ["Ba", "4c", 0, 0.7507, 0.25], ["Er", "4a", 0, 0, 0], ["Se", "4c", 0, 0.0782, 0.25], ["Se", "8f", 0, 0.3641, 0.0473]], "relaxed_in": "r²SCAN+rVV10", "starting_structure": "a calculated one from the Open Quantum Materials Database"}, "values": {"infrared_active_lines": 16, "strongest_line_cm-1": 111, "its_intensity_km_per_mol": 368, "total_intensity_km_per_mol": 1125, "highest_polar_longitudinal_frequency_cm-1": 199, "lines": [{"frequency_cm-1": 46, "symmetry": "B1u (∥ c)", "relative_intensity": 0, "raman_active": false, "kinetic_energy": "Er 36%, Ba 30%, Se 29%"}, {"frequency_cm-1": 47, "symmetry": "B1g", "relative_intensity": null, "raman_active": true, "kinetic_energy": "Ag 55%, Ba 26%, Se 20%"}, {"frequency_cm-1": 50, "symmetry": "Au", "relative_intensity": null, "raman_active": false, "kinetic_energy": "Er 66%, Se 34%"}, {"frequency_cm-1": 55, "symmetry": "Ag", "relative_intensity": null, "raman_active": true, "kinetic_energy": "Ag 47%, Ba 28%, Se 26%"}, {"frequency_cm-1": 56, "symmetry": "B3u (∥ a)", "relative_intensity": 0, "raman_active": false, "kinetic_energy": "Ag 46%, Er 27%, Se 24%"}, {"frequency_cm-1": 70, "symmetry": "B3g", "relative_intensity": null, "raman_active": true, "kinetic_energy": "Ag 70%, Se 29%"}, {"frequency_cm-1": 73, "symmetry": "B1u (∥ c)", "relative_intensity": 0, "raman_active": false, "kinetic_energy": "Se 32%, Er 32%, Ag 22%"}, {"frequency_cm-1": 74, "symmetry": "B3g", "relative_intensity": null, "raman_active": true, "kinetic_energy": "Ba 93%"}, {"frequency_cm-1": 77, "symmetry": "B1g", "relative_intensity": null, "raman_active": true, "kinetic_energy": "Ba 64%, Ag 24%"}, {"frequency_cm-1": 79, "symmetry": "B2u (∥ b)", "relative_intensity": 0, "raman_active": false, "kinetic_energy": "Ag 47%, Se 28%, Er 26%"}, {"frequency_cm-1": 79, "symmetry": "B3u (∥ a)", "relative_intensity": 0, "raman_active": false, "kinetic_energy": "Ba 60%, Er 20%, Ag 17%"}, {"frequency_cm-1": 84, "symmetry": "B1u (∥ c)", "relative_intensity": 17, "raman_active": false, "kinetic_energy": "Ba 34%, Ag 25%, Er 24%"}, {"frequency_cm-1": 93, "symmetry": "Ag", "relative_intensity": null, "raman_active": true, "kinetic_energy": "Ba 67%, Ag 22%"}, {"frequency_cm-1": 102, "symmetry": "B2u (∥ b)", "relative_intensity": 41, "raman_active": false, "kinetic_energy": "Ba 69%, Se 20%"}, {"frequency_cm-1": 106, "symmetry": "Au", "relative_intensity": null, "raman_active": false, "kinetic_energy": "Se 66%, Er 34%"}, {"frequency_cm-1": 110, "symmetry": "B2u (∥ b)", "relative_intensity": 0, "raman_active": false, "kinetic_energy": "Er 83%"}, {"frequency_cm-1": 111, "symmetry": "B3u (∥ a)", "relative_intensity": 100, "raman_active": false, "kinetic_energy": "Se 57%, Er 27%"}, {"frequency_cm-1": 116, "symmetry": "B2g", "relative_intensity": null, "raman_active": true, "kinetic_energy": "Se 100%"}, {"frequency_cm-1": 120, "symmetry": "B1g", "relative_intensity": null, "raman_active": true, "kinetic_energy": "Se 90%"}, {"frequency_cm-1": 126, "symmetry": "B1u (∥ c)", "relative_intensity": 72, "raman_active": false, "kinetic_energy": "Er 49%, Se 48%"}, {"frequency_cm-1": 131, "symmetry": "B3g", "relative_intensity": null, "raman_active": true, "kinetic_energy": "Se 94%"}, {"frequency_cm-1": 142, "symmetry": "B1u (∥ c)", "relative_intensity": 16, "raman_active": false, "kinetic_energy": "Se 68%, Er 31%"}, {"frequency_cm-1": 148, "symmetry": "Ag", "relative_intensity": null, "raman_active": true, "kinetic_energy": "Se 97%"}, {"frequency_cm-1": 150, "symmetry": "B2u (∥ b)", "relative_intensity": 26, "raman_active": false, "kinetic_energy": "Er 51%, Se 45%"}, {"frequency_cm-1": 163, "symmetry": "Ag", "relative_intensity": null, "raman_active": true, "kinetic_energy": "Se 72%, Ag 27%", "motion": "stretches Ag–Se"}, {"frequency_cm-1": 167, "symmetry": "B2u (∥ b)", "relative_intensity": 8, "raman_active": false, "kinetic_energy": "Se 94%"}, {"frequency_cm-1": 168, "symmetry": "B3g", "relative_intensity": null, "raman_active": true, "kinetic_energy": "Se 96%"}, {"frequency_cm-1": 177, "symmetry": "B1g", "relative_intensity": null, "raman_active": true, "kinetic_energy": "Se 79%, Ag 20%", "motion": "stretches Ag–Se"}, {"frequency_cm-1": 178, "symmetry": "B3u (∥ a)", "relative_intensity": 12, "raman_active": false, "kinetic_energy": "Se 79%, Ag 20%", "motion": "stretches Ag–Se"}, {"frequency_cm-1": 183, "symmetry": "Ag", "relative_intensity": null, "raman_active": true, "kinetic_energy": "Se 95%", "motion": "stretches Ag–Se"}, {"frequency_cm-1": 184, "symmetry": "B1u (∥ c)", "relative_intensity": 3, "raman_active": false, "kinetic_energy": "Se 69%, Ag 27%", "motion": "stretches Ag–Se"}, {"frequency_cm-1": 185, "symmetry": "B2u (∥ b)", "relative_intensity": 8, "raman_active": false, "kinetic_energy": "Se 70%, Ag 19%", "motion": "stretches Ag–Se"}, {"frequency_cm-1": 185, "symmetry": "B3g", "relative_intensity": null, "raman_active": true, "kinetic_energy": "Se 73%, Ag 26%", "motion": "stretches Ag–Se"}]}, "ground_state": {"method": "r²SCAN+rVV10", "program": "our DFT code", "energy_above_hull_meV_per_atom": 0, "magnetic_order_without_4f_moments": "none"}, "notes_on_the_results": {"notes": ["The Born charges, as means over directions and each element's atoms, are 0.56 for Ag, 2.94 for Ba, 3.77 for Er and −2.42 for Se. A line's dipole needn't follow from the mean Born charges, since their principal values run from 2.54 to 4.50 for Er and from −3.05 to −2.02 for Se."]}, "run_times": {"this_property": ["Our DFT code, r²SCAN+rVV10 finite-difference Γ-point phonons with their ground state (12 atoms, 81 k-points): 6.3 min on 16 vCPUs (AMD EPYC).", "Our DFT code, r²SCAN DFPT permittivity and Born charges with their ground state (12 atoms, 81 k-points, 768-point k-mesh for the field's response in a reduced basis): 7.1 min on 16 vCPUs (AMD EPYC).", "Together these used 3.6 vCPU-hours."]}}